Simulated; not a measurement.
{"material": "amorphous Cu₆₀Al₂₄Zr₁₆", "family": "amorphous metals", "design": {"base": "Cu", "second": "Zr", "second_percent": 16, "third": "Al", "third_percent": 24, "fourth": null, "fourth_percent": 0}, "nominal_atomic_percent": {"Al": 24.0, "Cu": 60.0, "Zr": 16.0}, "method": "One cell of this glass, which learned potentials quenched from the melt and DFT then relaxed. One cell's values scatter about the glass's. So fast a quench leaves more disorder than a real glass has, and the composition may really crystallise or unmix. VASP then calculated the cells in r²SCAN at one k-point, without spin. A cell counts as relaxed if no force is over 0.15 eV/Å. For the moduli, our DFT code relaxed the atoms of this cell further, to a tolerance of 0.01 eV/Å, in r²SCAN at one k-point, at VASP's volume and with spin treated as in VASP. No atom moved by more than 0.03 Å. Our DFT code then relaxed the atoms again under each of six strains, at ±1%. A cell gives no moduli if an atom then moves by over 0.15 Å. One k-point is coarse for a metal, so a finer mesh could move the moduli either way. The moduli are Voigt's averages, an upper bound. Neighbours are counted within the mean of their solid-angle shells, and their means are over the atoms. The mean bond length averages each kind of bond's median. The formation energy is from the elements' crystals and molecules, whose runs had their own cutoff and k-meshes, with no correction.", "check_against_measurements": {"summary": "Against measurements on amorphous metals, this method's mean error, and its root-mean-square error in a change, were: density 3% high and 9% (31 cases); Young's modulus 9% low and 17% (58 cases, and 2 with no value). Over amorphous materials of all sorts, they were 1% high and 2% for 50 bond lengths, and 1% high and 13% for 53 coordination numbers. No formation energy or thermal conductivity was compared. Magnetisations were compared almost only for alloys rich in Fe, Co and Ni. The spins start parallel, so a dilute alloy can keep a moment here and really be no ferromagnet, as Co₄₅Y₅₅ did, with 0.12 T. Moduli for which DFT relaxed the atoms under strain, as here, weren't compared with measurements. In those that were, a learned potential proposed how the atoms shift, which relaxes them less fully, and so gives stiffer values. So this record's method is probably further below measured moduli, on average, than that comparison shows.", "properties": {"density": {"bar": "missed, with an error in a change of 9%, against a bar of 5.5% and 80% for predicting no change", "least_change_taken_as_resolved": "10%"}, "Young's modulus": {"bar": "unchecked", "least_change_taken_as_resolved": "22%"}}}, "atoms_in_the_cell": {"Al": 24, "Cu": 60, "Zr": 16}, "density_g_per_cm3": 6.885, "youngs_modulus_gpa": 95.378, "mean_coordination": 12.18, "mean_bond_length_angstrom": 2.716, "formation_energy_ev_per_atom": -0.18, "bulk_modulus_gpa": 132.167, "shear_modulus_gpa": 34.564, "failures": [], "structure_from_the_learned_potential": {"cubic_cell_side_angstrom": 11.263, "positions_angstrom": {"Al": [[10.446, 10.267, 1.005], [6.701, 2.878, 5.093], [6.606, 2.416, 8.179], [6.107, 7.787, 0.165], [2.055, 4.458, 4.983], [6.244, 11.012, 3.561], [7.646, 10.01, 0.341], [8.904, 9.158, 6.792], [0.518, 4.467, 10.866], [9.216, 3.241, 4.482], [6.426, 6.374, 3.868], [5.424, 2.646, 2.536], [2.2, 3.055, 9.215], [10.933, 8.275, 2.904], [8.535, 7.612, 10.273], [10.35, 1.051, 2.984], [2.491, 8.67, 2.267], [2.199, 6.295, 1.017], [4.024, 10.895, 6.203], [4.742, 4.258, 9.306], [5.179, 10.659, 10.623], [10.994, 10.825, 6.85], [2.303, 7.652, 7.992], [1.159, 10.164, 9.366]], "Cu": [[7.754, 5.973, 1.02], [3.106, 2.902, 3.437], [8.496, 3.51, 6.764], [1.064, 10.653, 2.782], [1.258, 1.939, 2.346], [1.991, 10.053, 7.172], [1.159, 4.365, 2.25], [1.318, 3.203, 6.97], [0.544, 5.754, 8.45], [8.83, 6.665, 3.112], [3.8, 9.794, 8.666], [4.522, 6.796, 8.655], [3.392, 5.251, 2.867], [10.703, 5.358, 3.907], [4.966, 4.34, 4.44], [1.522, 10.146, 0.439], [5.549, 5.02, 1.873], [1.046, 6.433, 6.134], [4.462, 1.241, 4.392], [4.588, 7.301, 2.16], [8.298, 8.9, 4.37], [4.564, 8.55, 6.761], [2.912, 0.504, 10.226], [0.218, 1.31, 8.56], [9.047, 1.642, 8.338], [10.82, 6.199, 1.487], [10.549, 3.706, 8.509], [5.452, 8.629, 4.211], [9.518, 5.351, 10.573], [5.046, 0.516, 8.367], [7.488, 4.287, 3.038], [10.679, 4.617, 6.214], [7.264, 0.777, 10.069], [2.516, 1.011, 7.84], [6.718, 6.019, 9.747], [3.628, 10.169, 3.862], [10.485, 10.194, 4.406], [0.268, 3.05, 4.231], [11.189, 8.393, 7.681], [8.931, 0.989, 0.732], [4.924, 1.938, 10.341], [9.23, 8.212, 1.198], [7.11, 7.51, 6.029], [10.553, 2.048, 6.345], [6.324, 0.743, 1.157], [4.622, 5.89, 11.152], [7.499, 11.114, 7.851], [10.187, 7.485, 5.278], [6.044, 0.917, 6.22], [8.065, 4.169, 9.002], [2.957, 5.138, 7.454], [5.129, 9.657, 1.654], [6.52, 9.871, 5.967], [8.436, 5.499, 5.232], [7.086, 8.354, 2.352], [8.549, 10.599, 2.672], [2.527, 5.727, 9.901], [9.513, 2.747, 10.443], [7.843, 1.824, 2.875], [1.473, 6.623, 3.531]], "Zr": [[3.808, 6.675, 5.227], [0.183, 7.636, 10.523], [3.263, 3.493, 0.584], [9.203, 6.429, 7.789], [3.474, 0.49, 1.698], [1.643, 0.92, 5.049], [1.505, 8.86, 5.053], [6.216, 5.242, 6.995], [3.361, 8.421, 10.803], [6.536, 8.728, 8.623], [6.95, 3.363, 0.116], [9.569, 10.289, 9.442], [4.087, 2.834, 6.612], [0.484, 1.439, 11.241], [8.565, 0.516, 5.418], [9.79, 3.707, 1.697]]}}, "structure_relaxed_by_dft": {"cubic_cell_side_angstrom": 11.26, "positions_angstrom": {"Al": [[10.494, 10.234, 0.905], [6.683, 2.895, 5.12], [6.55, 2.461, 8.215], [6.121, 7.802, 0.131], [2.039, 4.42, 5.0], [6.286, 10.933, 3.418], [7.635, 10.021, 0.401], [8.941, 9.149, 6.725], [0.522, 4.482, 10.864], [9.182, 3.225, 4.479], [6.378, 6.345, 3.841], [5.45, 2.639, 2.521], [2.251, 3.034, 9.26], [10.907, 8.335, 2.93], [8.526, 7.558, 10.237], [10.388, 1.045, 3.003], [2.596, 8.658, 2.368], [2.172, 6.307, 1.06], [3.988, 10.936, 6.276], [4.738, 4.281, 9.324], [5.179, 10.652, 10.609], [10.997, 10.889, 6.89], [2.285, 7.642, 7.971], [1.068, 10.144, 9.469]], "Cu": [[7.765, 5.963, 1.014], [3.18, 2.878, 3.504], [8.483, 3.545, 6.76], [1.081, 10.645, 2.815], [1.329, 1.965, 2.377], [1.985, 10.048, 7.297], [1.137, 4.384, 2.278], [1.32, 3.229, 7.025], [0.554, 5.746, 8.412], [8.803, 6.714, 3.121], [3.908, 9.691, 8.636], [4.49, 6.822, 8.62], [3.362, 5.275, 2.904], [10.63, 5.332, 3.907], [4.945, 4.355, 4.443], [1.589, 10.13, 0.518], [5.534, 4.984, 1.846], [1.066, 6.432, 6.121], [4.627, 1.233, 4.412], [4.615, 7.253, 2.084], [8.382, 8.91, 4.319], [4.58, 8.585, 6.629], [2.884, 0.446, 10.176], [0.177, 1.327, 8.647], [9.006, 1.631, 8.256], [10.775, 6.216, 1.513], [10.521, 3.735, 8.532], [5.379, 8.599, 4.12], [9.498, 5.268, 10.615], [4.978, 0.553, 8.413], [7.505, 4.286, 3.006], [10.696, 4.607, 6.214], [7.278, 0.797, 10.036], [2.462, 1.039, 7.832], [6.675, 6.028, 9.698], [3.65, 10.241, 3.934], [10.51, 10.238, 4.503], [0.232, 3.04, 4.204], [11.174, 8.417, 7.729], [8.956, 0.963, 0.722], [4.858, 1.948, 10.393], [9.234, 8.213, 1.166], [7.114, 7.523, 5.942], [10.56, 2.067, 6.339], [6.308, 0.775, 1.093], [4.611, 5.918, 11.131], [7.473, 11.042, 7.831], [10.235, 7.472, 5.283], [6.05, 0.922, 6.312], [8.036, 4.176, 9.009], [2.956, 5.131, 7.463], [5.123, 9.633, 1.612], [6.522, 9.879, 5.841], [8.424, 5.507, 5.206], [7.089, 8.364, 2.347], [8.646, 10.601, 2.653], [2.497, 5.751, 9.913], [9.486, 2.648, 10.386], [7.832, 1.792, 2.844], [1.388, 6.626, 3.534]], "Zr": [[3.765, 6.688, 5.206], [0.182, 7.572, 10.517], [3.26, 3.521, 0.647], [9.221, 6.392, 7.755], [3.493, 0.507, 1.71], [1.675, 0.947, 5.081], [1.536, 8.915, 5.1], [6.151, 5.271, 6.964], [3.348, 8.42, 10.819], [6.527, 8.671, 8.529], [6.925, 3.348, 0.115], [9.483, 10.245, 9.406], [4.086, 2.841, 6.651], [0.515, 1.483, 0.035], [8.516, 0.537, 5.392], [9.802, 3.663, 1.67]]}}, "run_times": ["tight r²SCAN relaxation in our DFT code, 6 runs (100 atoms): 23 to 74 s each on 16 vCPUs (AMD EPYC, Intel Xeon).", "r²SCAN relaxations in our DFT code at a strain of each sign, 30 runs (100 atoms): 40 to 190 s each on 16 vCPUs (AMD EPYC, Intel Xeon)."]}